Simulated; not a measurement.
{"formula": "Ba3Ir(CN)3", "space_group": "P6_3/m", "property": "dielectric response", "method": {"name": "r²SCAN perturbation theory, at 0 K", "program": "dft", "known_error": "In our tests against measurements, in r²SCAN, electronic permittivities over 5, in transition metals' compounds, were typically 16% too high (12 crystals), and static ones under 20 in those compounds were 13% off (10, mostly measured at room temperature)."}, "notes": ["In our tests on crystals that have gaps under 1.5 eV and no Pb or Bi, the electronic permittivity was up to 40% off.", "The indices and the reflectance, at normal incidence, hold well below the gap and above the vibrations, and the polarisability is by Clausius and Mossotti's relation. A single permittivity is a mean over directions, and the single index and the reflectance follow from the mean electronic permittivity. The principal indices are listed lowest first, and the birefringence is their spread.", "Tensors have x along a and y in the plane of a and b, and a Born tensor is that of the atom at its site's listed position, with a row for each direction of the field.", "The listed frequencies are harmonic, at Γ and transverse, with each degenerate set given once. Stability away from Γ wasn't calculated.", "The values leave out spin–orbit coupling."], "caution": "Some of these results are doubtful; see the notes after them.", "structure": {"cell": {"a": 9.267, "c": 5.793}, "sites": [["Ba", "6h", 0.3757, 0.0715, 0.25], ["Ir", "2c", "1/3", "2/3", 0.25], ["C", "6h", 0.1477, 0.6994, 0.25], ["N", "6h", 0.0303, 0.7262, 0.25]], "relaxed_in": "r²SCAN", "starting_structure": "a calculated one from the Materials Project"}, "values": {"static_permittivity": 13.4, "electronic_permittivity": 5.61, "ionic_permittivity": 7.77, "refractive_index": 2.37, "principal_refractive_indices": [2.241, 2.43, 2.43], "birefringence": 0.189, "reflectance_below_the_gap": 0.165, "electronic_polarisability_Å3_per_formula_unit": 31.2, "static_permittivity_tensor": [[14.3, 0, 0], [0, 14.3, 0], [0, 0, 11.6]], "electronic_permittivity_tensor": [[5.9, 0, 0], [0, 5.9, 0], [0, 0, 5.02]], "born_charges_e": [{"site": "Ba", "mean": 2.52, "tensor": [[1.78, -1.02, 0], [-1.42, 3.2, 0], [0, 0, 2.57]]}, {"site": "Ir", "mean": -4.33, "tensor": [[-4.17, -0.02, 0], [0.02, -4.17, 0], [0, 0, -4.67]]}, {"site": "C", "mean": 1.7, "tensor": [[3.63, -0.5, 0], [-0.01, 0.87, 0], [0, 0, 0.61]]}, {"site": "N", "mean": -2.78, "tensor": [[-5.08, -0.13, 0], [-0.23, -1.63, 0], [0, 0, -1.62]]}], "infrared_active_frequencies_cm-1": [71, 85, 110, 167, 211, 501, 559, 579, 1717], "permittivity_that_each_adds": [0.12, 1.28, 3.45, 1.56, 0.84, 0.09, 0.16, 0.07, 0.21], "other_optical_frequencies_cm-1": [48, 51, 62, 63, 64, 66, 74, 87, 102, 109, 110, 146, 160, 172, 208, 213, 220, 423, 424, 503, 520, 521, 559, 566, 567, 581, 1688, 1764, 1780], "highest_polar_longitudinal_frequency_cm-1": 1763}, "ground_state": {"method": "r²SCAN", "program": "dft", "energy_above_hull_meV_per_atom": 0, "magnetic_order": "none"}, "notes_on_the_results": {"notes": ["The least direct gap is only 1.28 eV in r²SCAN, whose gaps are usually too narrow, so the electronic permittivity and the figures that grow with it may be too large. In our tests r²SCAN's ε∞ was 7% above measurement in GaAs, but 29% in Cu₂O, whose band edge has d states.", "Of the 7.77 that the ions add to the mean permittivity, 3.45 comes from the vibration at 110 cm⁻¹ (kinetic energy 51% Ba and 40% Ir), 1.56 from that at 167 cm⁻¹ (81% N and 10% C) and 1.28 from that at 85 cm⁻¹ (69% Ir and 28% Ba). The lowest vibration that adds 0.1 or more is at 71 cm⁻¹ (84% Ba and 13% Ir), and adds 0.12. The polar vibrations' mean frequency, weighted by what each adds and taken over inverse squares, is 118 cm⁻¹.", "The lowest optical vibration's kinetic energy is 51% Ba, 34% Ir and 11% N, and the highest one's 60% C and 40% N.", "The structure's symmetry forbids piezoelectricity.", "The remaining notes are on the crystal's structure and ground state.", "At its size, the gap in r²SCAN is typically 20 to 40% too narrow, by our tests, and can be under half the real one."]}, "run_times": {"this_property": ["r²SCAN DFPT Γ-point phonons, permittivity and Born charges with their ground state (20 atoms, 96 k-points, further k-points of its own for the field's response): 99 s on 16 vCPUs (AMD EPYC)."]}}